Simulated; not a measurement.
{"formula": "Sr2MnBr6", "space_group": "P2_1/c", "property": "magnetocrystalline anisotropy and orbital moments", "method": {"name": "r²SCAN with spin–orbit coupling, in the projected form, by second variation, without the spins' canting", "program": "dft", "known_error": "On insulators with first-row d³ or high-spin d⁵ ions in our tests, it missed the measured anisotropy by up to 0.35 meV per magnetic atom. On eight of those in the DFT code, second variation missed by up to 0.13 meV, which was half of that crystal's measured value, and gave the wrong sign for one with a tiny anisotropy. r²SCAN has no unique form for spins that can tilt. On 60 random magnets with small cells, in the DFT code but with older PAW data and coarser k-meshes, the spin–orbit part in its multicollinear form, which we trust less, differed from the projected form's by a median of 21%, and had the other sign for 6."}, "notes": ["These values belong to the calculated collinear order, which may well not be the real one, and another order would have others.", "The anisotropy is for 0 K, and includes the dipolar energy. We haven't tested the orbital moments against measurements.", "An element's sites are numbered as they come in the structure.", "The remaining notes are on the crystal's structure and ground state.", "In our tests on five chlorides and bromides, the gap in r²SCAN with a U was up to 1.5 eV too narrow.", "r²SCAN+U+rVV10 can choose the wrong magnetic order, or give one to a crystal that really has none."], "caution": "Some of these results are doubtful; see the notes after them.", "structure": {"cell": {"a": 6.834, "b": 7.881, "c": 11.893, "beta": 124.05}, "sites": [["Sr", "4e", 0.2878, 0.1105, 0.7466], ["Mn", "2a", 0, 0, 0], ["Br", "4e", 0.1347, 0.0288, 0.2549], ["Br", "4e", 0.2187, 0.6925, 0.0566], ["Br", "4e", 0.3862, 0.1714, 0.0583]], "relaxed_in": "r²SCAN+U+rVV10 (U = 1.7 eV on Mn)", "starting_structure": "a calculated one from the Alexandria database"}, "values": {"anisotropy_constant_MJ_per_m3": 0.0024, "anisotropy_energy_meV_per_magnetic_atom": 0.004, "easy_axis": "[1 0 0.12]", "hard_axis": "[0.70 0 1]", "direction_is_clear_of_the_known_error": false, "orbital_moments_μB": {"spins along [1 0 0.12]": {"Mn": 0.014}, "spins along b": {"Mn": 0.014}}}, "ground_state": {"method": "r²SCAN+U+rVV10", "program": "dft", "energy_above_hull_meV_per_atom": 0, "magnetic_order": "antiferromagnetic"}, "notes_on_the_results": {"notes": ["In the calculated order, spins are parallel out to 6.83 Å, and opposed in all of the Mn–Mn pairs at 7.13 Å and in all at 7.22 Å. The real crystal's pattern can be another.", "Spin–orbit coupling is added to the collinear state by second variation. In r²SCAN the spin moments within atomic spheres are Mn ±4.48, Br3 ±0.03 μB. This calculation leaves out the U, so its moments and gap differ from the ground state's. Without spin–orbit coupling, and on a rough k-mesh, the gap is about 3.3 eV.", "The easiest direction comes out as [1 0 0.12]. Spins along b cost 0.0040 meV per magnetic atom more, and along [0.70 0 1], the hardest, 0.0626. The barrier between the first two is K = 0.0024 MJ/m³. K is less than semilocal functionals usually miss by in an insulator, so which direction is easier isn't settled.", "In meV per magnetic atom, the energy along b less that along [1 0 0.12] is made of −0.0015 from spin–orbit coupling in second variation and +0.0055 from the dipolar fields between the atoms (without a sample's shape). Half the change in each element's spin–orbit energy is Sr +0.0005, Mn −0.0012, Br −0.0006. That splits what two elements cause together equally between them, and would add up to the first part if second order were exact.", "Orbital moments are means over a site's atoms, projected on orthogonalised (Löwdin) atomic orbitals, in second variation, and positive where parallel to the atom's spin.", "The dipolar part is summed over the spin density of the run without spin–orbit coupling. It leaves out each atom's field on itself, taking an atom to be all the points that lie nearest to it. With touching spheres as the atoms, it would be +0.0058 meV per magnetic atom, in place of +0.0055.", "In its projected form, r²SCAN sees the spin density only along the direction that is being tested, so a tilt of the spins away from that direction has no exchange field. Symmetry lets the spins cant when they lie along some of these directions. The projected form leaves out the energy of that canting, which can exceed the whole anisotropy, and reverse its sign. Second variation in the multicollinear form, which includes canting but can also give an ion a false anisotropy, above all one of spin ½, would make the whole energy along b less that along [1 0 0.12] +0.0048 meV per magnetic atom, in place of +0.0040.", "The finest k-mesh has 192 points, with a smearing of 0.05 eV. The directions are compared by their free energies at that smearing. The PAW data and the cutoff, of 528 eV, are the defaults of the DFT code."]}, "run_times": {"this_property": ["r²SCAN single point (18 atoms, 24 k-points, spin-polarised): 37 s on 4 vCPUs (Intel Xeon).", "NumPy and SciPy, dipolar sum over the spin density: 28 s on 4 vCPUs (Intel Xeon).", "r²SCAN single point with force-theorem magnetic anisotropy, continued from the converged state, 3 runs (18 atoms, 24 k-points, spin-polarised): from 85 s to 8.2 min (192-point k-mesh for the non-self-consistent bands) on 4 vCPUs (Intel Xeon), summing to 14 min.", "Together these used 61 vCPU-minutes."]}}